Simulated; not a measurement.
{"formula": "SrCa2N", "space_group": "R-3m", "property": "relaxed structure and formation energy", "method": {"name": "r²SCAN+rVV10", "program": "dft", "known_error": "On layered crystals in our tests, it missed measured formation enthalpies by 0.08 eV per atom and volumes by 1.9% on average. Its competing phases and elements may have used any of our builds. Put on one zero, their energies agreed within 0.13 meV per atom in nine of ten, but about one magnetic run in fifty ended in another state."}, "notes": ["A learned potential took the relaxation's first steps, and DFT finished it. No distortion of lower symmetry was looked for, except any that an order of spins or orbitals brings, so the crystal may be unstable against one.", "The hull is built from a list of measured and predicted phases of these elements, in the same method. Most of those were relaxed by a learned potential and then loosely by DFT, which in a few left the potential's cell as it was.", "The states at the Fermi level are averaged over about 0.1 eV.", "The formation energy is relative to fcc Sr (ferromagnetic in r²SCAN+rVV10, unlike the real metal; the moments lower that metal by about 8 meV per Sr atom), fcc Ca and N₂ molecules.", "Our list of phases has no other structure of this formula, so none was compared."], "caution": "Some of these results are doubtful; see the notes after them.", "values": {"formation_energy_eV_per_atom": -0.587, "energy_above_hull_meV_per_atom": 111, "cohesive_energy_eV_per_atom": 3.38, "band_gap_eV": 0.0, "states_at_fermi_level_per_eV_per_atom": 0.55, "unenhanced_sommerfeld_coefficient_mJ_per_K2_per_mol_of_atoms": 1.3, "density_g_per_cm3": 2.54, "volume_Å3_per_atom": 29.71, "magnetic_order": "none", "dimensions_of_bonding": 2, "is_polar": false, "nearest_neighbours_Å": {"Ca–N": 2.47, "Sr–Sr": 3.71}, "neighbours": {"Sr": "6 Sr at 3.71 Å and 6 Ca at 4.33 Å [distorted cuboctahedron]", "Ca": "3 N at 2.47 Å, 9 Ca (3 at 3.25 and 6 at 3.71 Å) and 3 Sr at 4.33 Å", "N": "6 Ca at 2.47 Å [NCa₆ octahedron, angles 82 to 98°]"}, "lowest_mixture_of_other_formulas": [{"formula": "Ca2N", "space_group": "R-3m", "share_of_atoms": 0.75, "formation_energy_eV_per_atom": -0.931, "structure_is_from": "the Materials Project"}, {"formula": "Sr", "share_of_atoms": 0.25}], "energy_above_that_mixture_meV_per_atom": 111}, "structure": {"cell": {"a": 3.71, "c": 29.915}, "sites": [["Sr", "3a", 0, 0, 0], ["Ca", "6c", 0, 0, 0.2075], ["N", "3b", 0, 0, 0.5]], "relaxed_in": "r²SCAN+rVV10", "before_relaxation": {"source": "a calculated one from the Alexandria database", "space_group": "R-3m", "cell": {"a": 3.734, "c": 30.039}, "sites": [["Sr", "3a", 0, 0, 0], ["Ca", "6c", 0, 0, 0.2077], ["N", "3b", 0, 0, 0.5]]}}, "notes_on_the_results": {"notes": ["Through its 3 N, Ca shares edges with 3 Ca, and corners with 9 Ca (Ca–N–Ca 98 to 180°). That count leaves out Sr.", "The strongest bonds, judged by their lengths, form layers, and the shortest contact between those is Sr–Ca at 4.33 Å.", "No moments survive from a start with parallel spins.", "The Sr–Ca contact of 4.33 Å isn't counted as a bond, but is at most 5% longer than the mean of the bonds in the metals Sr and Ca, so the crystal's bonding may well be three-dimensional after all."]}, "run_times": {"relaxation_and_ground_state": ["The learned potential PET-MAD, first guess at the structure, which DFT may not use (4 atoms): 12 s on 4 vCPUs (AMD EPYC).", "r²SCAN+rVV10 single point, 3 runs (4 atoms): from 6 s (338 k-points, light settings) to 12 s (338 k-points, spin-polarised, light settings) on 4 vCPUs (Intel Xeon), summing to 30 s.", "r²SCAN+rVV10 relaxation (4 atoms, 432 k-points, 6 steps): 17 s on 4 vCPUs (Intel Xeon).", "r²SCAN+rVV10 relaxation (4 atoms, 2,000 k-points, 5 steps): 17 s on 16 vCPUs (Intel Xeon).", "r²SCAN+rVV10 single point with band energies (4 atoms, 432 k-points, bands at 208 k-points): 11 s on 4 vCPUs (Intel Xeon).", "Together these used 9.2 vCPU-minutes."]}}